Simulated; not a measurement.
{"formula": "Y6Pt2Te3S", "space_group": "C2/m", "property": "Bader charges", "method": {"name": "r²SCAN+rVV10, with Bader's analysis of the density", "program": "our DFT code", "known_error": "In our tests on over 100 crystals, our DFT code's and VASP's mean charges of an element differed by 0.01 e in the median, and by about 0.3 e at most, in perchlorates, where our DFT code's match a calculation with all the electrons."}, "notes": ["A Bader charge is not an oxidation state: in a salt it's usually smaller, and in an alloy it also counts how the atoms share the space.", "Our own script averages the atoms' charges, and gives any maximum of the density on a bond between two like atoms of a non-metal or metalloid to those atoms.", "Electrons between the atoms, as in an electride, count as an atom's unless the density has a maximum there.", "The values leave out spin–orbit coupling."], "values": {"mean_charges_e": {"Y": 1.76, "Pt": -2.4, "Te": -1.41, "S": -1.56}, "mean_basin_volumes_Å3": {"Y": 16.0, "Pt": 36.0, "Te": 39.9, "S": 29.3}}, "structure": {"cell": {"a": 7.138, "b": 12.385, "c": 7.559, "beta": 108.23}, "sites": [["Y", "4i", 0.2304, 0, 0.2137], ["Y", "8j", 0.242, 0.3297, 0.2136], ["Pt", "4g", 0, 0.1673, 0], ["Te", "2c", 0, 0, 0.5], ["Te", "4h", 0, 0.3368, 0.5], ["S", "2b", 0, 0.5, 0]], "relaxed_in": "r²SCAN+rVV10", "starting_structure": "a calculated one from the Alexandria database"}, "ground_state": {"method": "r²SCAN+rVV10", "program": "our DFT code", "energy_above_hull_meV_per_atom": 40, "magnetic_order": "none"}, "run_times": {"this_property": ["Our DFT code, r²SCAN+rVV10 single point with Bader charges (12 atoms, 294 k-points): 22 s on 16 vCPUs (AMD EPYC)."]}}